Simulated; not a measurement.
{"formula": "SrHfS3", "space_group": "Pnma", "property": "self-trapping of a carrier as a small polaron", "of": {"carrier": "hole"}, "method": {"name": "r²SCAN supercell at one k-point, searched from several distortions in PBEsol, with the carrier's self-interaction avoided by taking its energy from an orbital of the distorted, neutral cell and its forces from a run with a twentieth of it, and corrected for the cell's size", "program": "VASP 6.6.1, with our DFT code for the permittivities, and pydefect 0.10.1 for the correction", "known_error": "In 34 cases in oxides and halides, of which only three were free holes, it agreed with measurement on whether a carrier traps itself."}, "notes": ["A starting distortion around a single atom was calculated for S, and for no other element.", "The values leave out spin–orbit coupling.", "The remaining notes are on the crystal's structure and ground state.", "The gap in r²SCAN is typically 20 to 30% too narrow, by our tests.", "With spin–orbit coupling a gap in r²SCAN is usually too narrow, so it needn't be nearer the real one than the gap without."], "caution": "The crystal's structure or ground state is in some doubt; see the notes after the results.", "values": {"trapping_energy_eV": 0.0}, "structure": {"cell": {"a": 7.088, "b": 9.746, "c": 6.741}, "sites": [["Sr", "4c", 0.0768, 0.25, 0.4768], ["Hf", "4a", 0, 0, 0], ["S", "4c", 0.4823, 0.25, 0.5941], ["S", "8d", 0.1981, 0.548, 0.694]], "relaxed_in": "r²SCAN", "starting_structure": "a calculated one from the Materials Project"}, "ground_state": {"method": "r²SCAN", "program": "our DFT code", "energy_above_hull_meV_per_atom": 7, "magnetic_order": "none"}, "notes_on_the_results": {"notes": ["The supercell has 60 atoms, and its images lie 9.8 Å apart. In that cell, at one mean-value k-point, away from Γ, VASP relaxed four starting distortions with PBEsol, and then with r²SCAN the two lowest that stayed localised and the likeliest that didn't. In r²SCAN, at that k-point, the undistorted cell's highest filled orbital is 92% on S, counting only what lies within spheres about the atoms. The hole's level is the energy of the highest filled orbital of the distorted, neutral cell.", "A localised hole is only metastable, and costs 0.02 eV more than a free one at the valence-band top. So the trapping energy is given as 0, though that cost is within this method's error. Its level lies 0.41 eV above that edge, and the distortion costs 0.43 eV.", "41% of its orbital is on one S, with 28% in all on three more S nearby. The first S's 2 bonds to Hf, of 2.52 Å, lengthen by 0.08 Å, and its 2 bonds to Sr, of 2.98 Å, lengthen by between 0.06 and 0.11 Å.", "These energies already include pydefect's correction for the cell's small size, mostly for the ions' polarisation beyond it. It lowers the hole's energy by 0.18 eV and deepens its level by 0.36 eV, but those parts depend on the supercell, and only the totals belong to the crystal. The correction uses a high-frequency permittivity of 7.1 to 7.5 by axis, and a static permittivity of 36 to 40 by axis.", "The remaining notes are on the crystal's structure and ground state.", "The crystal lies 7 meV per atom above another structure of this formula, one from OQMD in space group Pnma too but with its atoms arranged differently."]}, "run_times": {"this_property": ["Our DFT code, r²SCAN single point (20 atoms, 24 k-points): 33 s on 4 vCPUs (AMD EPYC).", "Our DFT code, r²SCAN DFPT Γ-point phonons, permittivity and Born charges with their ground state (20 atoms, 36 k-points, further k-points of its own for the field's response): 3.1 min on 16 vCPUs (AMD EPYC).", "pydefect, finite-size charge corrections, 7 runs: 3 to 4 s each on 4 vCPUs (AMD EPYC), summing to 24 s."]}}